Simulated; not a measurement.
{"formula": "LaSnGe2", "space_group": "P4/mmm", "property": "Bader charges", "method": {"name": "r²SCAN, with Bader's analysis of the density", "program": "our DFT code", "known_error": "In our tests on over 100 crystals, our DFT code's and VASP's mean charges of an element differed by 0.01 e in the median, and by about 0.3 e at most, in perchlorates, where our DFT code's match a calculation with all the electrons."}, "notes": ["A Bader charge is not an oxidation state: in a salt it's usually smaller, and in an alloy it also counts how the atoms share the space.", "Our own script averages the atoms' charges, and gives any maximum of the density on a bond between two like atoms of a non-metal or metalloid to those atoms.", "Electrons between the atoms, as in an electride, count as an atom's unless the density has a maximum there.", "The values leave out spin–orbit coupling.", "The remaining notes are on the crystal's structure and ground state.", "r²SCAN puts grey tin, the reference for Sn, about 0.1 eV per atom too far below white tin, the metal (against the real difference in Mehl et al., arXiv:2010.07168). So a metal's formation energy can be about 0.1 eV too high for each Sn atom, as our fit to measured intermetallics also finds, with a wide scatter. That changes its energy above the hull only where elemental Sn is a competing phase."], "values": {"mean_charges_e": {"La": 1.38, "Sn": -0.19, "Ge": -0.6}, "mean_basin_volumes_Å3": {"La": 21.4, "Sn": 25.9, "Ge": 23.9}}, "structure": {"cell": {"a": 4.688, "c": 4.328}, "sites": [["La", "1a", 0, 0, 0], ["Sn", "1c", 0.5, 0.5, 0], ["Ge", "2e", 0, 0.5, 0.5]], "relaxed_in": "r²SCAN", "starting_structure": "a calculated one from the Alexandria database"}, "ground_state": {"method": "r²SCAN", "program": "our DFT code", "energy_above_hull_meV_per_atom": 138, "magnetic_order": "none"}, "run_times": {"this_property": ["Our DFT code, r²SCAN single point with Bader charges (4 atoms, 2,156 k-points): 20 s on 4 vCPUs (AMD EPYC)."]}}